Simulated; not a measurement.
{"formula": "Bi12TiO20", "space_group": "I23", "property": "the elastic constants, and the bulk, shear and Young's moduli", "method": {"name": "small strains, starting from the crystal as relaxed in r²SCAN", "program": "our DFT code", "run_in": "r²SCAN", "as_run": ["Our DFT code strained the relaxed crystal, in r²SCAN."], "in_general": "The cell is strained slightly along each independent direction, its atoms are relaxed, and the elastic constants are read from the stresses, in the ground state's own method and magnetic order. The moduli are Hill's means for a dense polycrystal at 0 K. They say how a perfect crystal gives at first, and nothing of when it yields or breaks. Our DFT code, VASP or ABINIT gives the forces and stresses, and our own scripts fit the constants to them. Outside our DFT code they also relax the atoms, and they correct VASP's stress for its cutoff."}, "notes": ["Our DFT code strained the relaxed crystal, in r²SCAN."], "values": {"bulk_modulus_in_GPa": 61, "shear_modulus_in_GPa": 32, "Young's_modulus_in_GPa": 81}, "structure": {"cell": {"a": 10.217}, "sites": [["Bi", "24f", 0.0159, 0.1769, 0.3189], ["Ti", "2a", 0, 0, 0], ["O", "8c", 0.1932, 0.1932, 0.1932], ["O", "8c", 0.3967, 0.3967, 0.3967], ["O", "24f", 0.0125, 0.3667, 0.7478]], "relaxed_in": "r²SCAN", "starting_structure": "a calculated one from the Materials Project"}, "notes_on_the_results": {"notes": ["Elastic constants in GPa (atoms relaxed under strains of about 1%): C₁₁ = 127, C₁₂ = 28.5, C₄₄ = 23.5.", "A polycrystal, by Hill's mean: bulk modulus 61.3 GPa, shear modulus 31.7 GPa, Young's modulus 81.1 GPa, Poisson's ratio 0.28."]}, "run_times": {"this_calculation": ["Our DFT code, r²SCAN relaxation in a fixed cell for the elastic constants, 3 runs (33 atoms, 32 k-points): from 10 s (1 step) to 1.9 min (12 steps) on 16 vCPUs (AMD EPYC), summing to 3.6 min."]}}